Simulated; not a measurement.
{"title": "PH₃(g) + H* → PH₂* + H₂(g), at a surface P atom on H-covered GaP(001)-2×2", "sort": "exchange with a surface group", "process": "epitaxy on GaP from the vapour, or its doping, pretreatment or contamination", "equation": "PH₃(g) + H* → PH₂* + H₂(g)", "surface": "H-covered GaP(001)-2×2: rows of P dimers. One atom of each dimer bears H. The site is a surface P atom. In the equation, * marks a group on the surface.", "molecules": ["phosphine"], "series": [{"series": "exchange with a surface group, as the crystal changes (reaction: PH₃(g) + H* → PH₂* + H₂(g); face: (001)-2×2; cover of the other sites: H; at a surface P atom)", "what_changes": "the crystal", "here": "GaP"}, {"series": "exchange with a surface group, as the reaction changes (crystal: GaP; face: (001)-2×2; cover of the other sites: H; at a surface P atom)", "what_changes": "the reaction", "here": "PH₃(g) + H* → PH₂* + H₂(g)"}], "method": {"slab": "The slab has 7 atomic layers, and was built at the bulk's r²SCAN+rVV10 lattice constants. Its lowest two layers are held, as is the underside's ending of H on three dangling bonds in four. The top's reconstruction and cover were chosen, and weren't tested against others. For this record DFT relaxed all but the 28 held atoms of the slab's 72 (Ga₂₄P₃₂H₁₆), in a periodic cell of 10.87 by 10.87 Å at 90° (1.18 nm²) that is 25 Å high.", "dft": "Plane-wave PAW DFT in our DFT code, with a cutoff of 510 eV (around which the plane waves fade out), a 2×2 mesh of k-points shifted from Γ by 0.5 and 0.5 of a step, Gaussian smearing of 0.02 eV and a dipole correction. Each gas is one molecule in a box, at the same cutoff. Structures were converged on r²SCAN+rVV10's own forces, to 0.03 eV/Å unless a doubt says otherwise, by our optimiser, in which a learned potential only chooses the next point. Each energy is then a single point with a search for lower electronic states, magnetic ones included. The values in HSE06-D3(BJ), rev-vdW-DF2, RPBE and ωB97M-V are such single points on r²SCAN+rVV10's structures, and not those methods' own minima or saddles. RPBE has no dispersion term, so can put a state that dispersion binds, as it does a large adsorbed molecule, far too high.", "search": "Paths were searched with the potential PET-MAD (PET-MAD-S 1.6, learned from r²SCAN without spin), with D3(BJ) added. From 1 choice of reacting atoms it relaxed 112 poses with the bonds half made, tried to climb from 16 of them to saddles, and drove the bonds from 10 other starts, and found 15 paths, repeats included. 4 of the lowest paths were then tried in DFT. The record gives one that runs downhill from the gas if there is one, and otherwise the lowest, preferring those without side reactions. Each saddle has a negative curvature in DFT, and was followed down on both sides. A lower path, or another reaction altogether, may exist. Any barrier between the gas and the path's start wasn't searched for in DFT.", "zero_point_terms": "They are harmonic, from the vibrations of 9 atoms at and around the reacting bonds, with all the others held. Each is for r²SCAN+rVV10's own states, and needn't suit a method whose value is between others. ", "warnings": "The optimiser's points go through the program's interface for dynamics, which can warn of a trajectory's energy whenever the search jumps to an unrelated structure. A real change of electronic state at a given structure shows against its single point, and is then listed as a doubt."}, "known_errors": ["This sort of step hasn't been checked against measurements. Where 17 of our saddles' energies from the gas were set against experiments, mostly for small molecules on silicon and metals, r²SCAN+rVV10 was off by 0.38 eV on average (70% of their mean size), and too low in 16. On the same structures the error was 0.30 eV (55%) in rev-vdW-DF2, 0.28 eV (51%) in RPBE.", "In 94 random steps of this kind, a second search with two to four times the tries found a path more than 0.1 eV lower, or one with no barrier, in 6, where barriers averaged 1.0 eV. Six slower ones hadn't ended, and neither search can find a mechanism that wasn't among its routes.", "On our structures, mostly of non-metals, VASP's single points repeated 133 of r²SCAN+rVV10's barriers to 0.008 eV on average (1% of their mean size), and 159 reaction energies to 0.012 eV (1%). A finer k-mesh moved such values by under 0.01 eV on average (under 1%), and by 0.17 eV at most.", "Energies are electronic ones, extrapolated to no smearing, with no zero-point, thermal or entropy terms and no spin–orbit coupling. They hold for this slab and coverage, and the slab's size wasn't varied for this case."], "reacting_bonds": {"site_and_mechanism": "the molecule's H atom bonds to the surface group's H atom, and the rest of the molecule stays on the surface", "bonds_to_form": ["H74–H71"], "bonds_to_break": ["P73–H74", "P4–H71"], "pairs_that_the_search_drew_together": ["P73–P4"]}, "outcome": "One saddle was found on the path.", "values": [{"quantity": "barrier", "definition": "The energy of the saddle less that of the adsorbed complex. The path itself starts 0.06 eV above the latter, and no barrier between those two was calculated.", "eV": {"r²SCAN+rVV10": 1.65, "HSE06-D3(BJ)": 1.77, "rev-vdW-DF2": 1.52, "RPBE": 1.61, "ωB97M-V": 2.29}, "agreement": "The slab's 4 methods with dispersion span 0.77 eV, or 47% of r²SCAN+rVV10's value.", "zero_point_term_to_add_eV": {"r²SCAN+rVV10": -0.07}}, {"quantity": "saddle's energy from the gas", "definition": "The energy of the saddle less that of the reactants apart. It's negative where the saddle lies below the gas's level.", "eV": {"r²SCAN+rVV10": 1.34, "HSE06-D3(BJ)": 1.34, "rev-vdW-DF2": 1.24, "RPBE": 1.77, "ωB97M-V": 1.91}, "agreement": "The slab's 4 methods with dispersion agree on the sign, and span 0.67 eV, or 50% of r²SCAN+rVV10's value. RPBE, without dispersion, has the same sign as r²SCAN+rVV10.", "zero_point_term_to_add_eV": {"r²SCAN+rVV10": -0.03}}, {"quantity": "reverse barrier", "definition": "The energy of the saddle less that of the path's end.", "eV": {"r²SCAN+rVV10": 0.82, "HSE06-D3(BJ)": 0.89, "rev-vdW-DF2": 0.84, "RPBE": 1.04, "ωB97M-V": 1.25}, "agreement": "The slab's 4 methods with dispersion span 0.43 eV, or 52% of r²SCAN+rVV10's value.", "zero_point_term_to_add_eV": {"r²SCAN+rVV10": 0.04}}, {"quantity": "largest rise", "definition": "Each method's own largest rise from one state to a later one, between the reactants and the products, among the states that it calculated. In r²SCAN+rVV10 it's from the adsorbed complex to the saddle.", "eV": {"r²SCAN+rVV10": 1.65, "HSE06-D3(BJ)": 1.77, "rev-vdW-DF2": 1.52, "RPBE": 1.77, "ωB97M-V": 2.29}, "agreement": "The slab's 4 methods with dispersion span 0.77 eV, or 47% of r²SCAN+rVV10's value.", "zero_point_term_to_add_eV": {"r²SCAN+rVV10": -0.07}}, {"quantity": "adsorption energy", "definition": "The energy of the adsorbed complex less that of the reactants apart. It's negative where the gas binds, before it reacts. Only places near the reacting sites were searched.", "eV": {"r²SCAN+rVV10": -0.31, "HSE06-D3(BJ)": -0.43, "rev-vdW-DF2": -0.29, "RPBE": 0.17, "ωB97M-V": -0.38}, "agreement": "The slab's 4 methods with dispersion agree on the sign, and span 0.14 eV, or 45% of r²SCAN+rVV10's value. RPBE, without dispersion, has the opposite sign to r²SCAN+rVV10.", "zero_point_term_to_add_eV": {"r²SCAN+rVV10": 0.04}}, {"quantity": "reaction energy", "definition": "The energy of the products apart less that of the reactants apart. It's negative where the step releases energy. The surface after was relaxed from this path's end, and may not be in its lowest form.", "eV": {"r²SCAN+rVV10": 0.57, "HSE06-D3(BJ)": 0.53, "rev-vdW-DF2": 0.45, "RPBE": 0.74, "ωB97M-V": 0.72}, "agreement": "The slab's 4 methods with dispersion agree on the sign, and span 0.27 eV, or 47% of r²SCAN+rVV10's value. RPBE, without dispersion, has the same sign as r²SCAN+rVV10.", "zero_point_term_to_add_eV": {"r²SCAN+rVV10": -0.12}}, {"quantity": "reaction energy to the lowest product found", "definition": "The same equation's energy, to the lowest product of a separate search over sites and conformers, which a learned potential proposed and DFT relaxed. No path to that product was calculated. This case's series take this value. In it P4 is bonded to P73, P5, Ga14 and Ga12; P73 is bonded to H76, H75 and P4.", "eV": {"r²SCAN+rVV10": -0.18, "HSE06-D3(BJ)": -0.25, "rev-vdW-DF2": -0.22, "RPBE": 0.07, "ωB97M-V": -0.11}, "agreement": "The slab's 4 methods with dispersion agree on the sign, and span 0.14 eV, or 78% of r²SCAN+rVV10's value. RPBE, without dispersion, has the opposite sign to r²SCAN+rVV10."}, {"quantity": "reaction energy before anything leaves", "definition": "The energy of the path's end less that of the reactants apart.", "eV": {"r²SCAN+rVV10": 0.53, "HSE06-D3(BJ)": 0.45, "rev-vdW-DF2": 0.39, "RPBE": 0.74, "ωB97M-V": 0.66}, "agreement": "The slab's 4 methods with dispersion agree on the sign, and span 0.27 eV, or 51% of r²SCAN+rVV10's value. RPBE, without dispersion, has the same sign as r²SCAN+rVV10.", "zero_point_term_to_add_eV": {"r²SCAN+rVV10": -0.07}}, {"quantity": "desorption energy of what leaves", "definition": "The energy of the products apart less that of the path's end. It includes the surface's relaxation afterwards, and no barrier to it was searched for.", "eV": {"r²SCAN+rVV10": 0.04, "HSE06-D3(BJ)": 0.08, "rev-vdW-DF2": 0.05, "RPBE": 0.01, "ωB97M-V": 0.06}, "agreement": "The slab's 4 methods with dispersion agree on the sign, and span 0.04 eV.", "zero_point_term_to_add_eV": {"r²SCAN+rVV10": -0.06}}], "rate_constants": {"about": "log₁₀ of rates in s⁻¹ over one saddle at one site, by harmonic transition-state theory. Each takes its method's energies, and r²SCAN+rVV10's quantum vibrations of the atoms that the zero-point terms cover, with those under 50 cm⁻¹ raised to that. The spread is that of the methods with dispersion. It isn't the whole error, since tunnelling, other paths, anharmonic motion and the other atoms' entropy are left out. None is given where a barrier is too low for the theory, or from a molecule that the method binds by under 3kT. They haven't been checked against measurements, and aren't rates of growth or etching.", "tables": [{"of": "From the gas over the saddle. It's for a free site and an ideal gas at 1 Torr, and holds while adsorbed molecules mostly desorb again. None is given where they would mostly fill the site. ", "rates": [{"celsius": 400, "log10_per_second": {"r²SCAN+rVV10": -7.7, "HSE06-D3(BJ)": -7.6, "rev-vdW-DF2": -6.9, "RPBE": -10.9, "ωB97M-V": -11.9}, "spread_in_decades": 5.0}, {"celsius": 550, "log10_per_second": {"r²SCAN+rVV10": -5.8, "HSE06-D3(BJ)": -5.7, "rev-vdW-DF2": -5.1, "RPBE": -8.4, "ωB97M-V": -9.3}, "spread_in_decades": 4.2}, {"celsius": 700, "log10_per_second": {"r²SCAN+rVV10": -4.4, "HSE06-D3(BJ)": -4.4, "rev-vdW-DF2": -3.9, "RPBE": -6.7, "ωB97M-V": -7.4}, "spread_in_decades": 3.5}]}, {"of": "From the adsorbed complex over the saddle. The molecule can desorb instead, so this doesn't rank gases by how readily they react. ", "rates": [{"celsius": 400, "log10_per_second": {"r²SCAN+rVV10": -0.3, "HSE06-D3(BJ)": -1.2, "rev-vdW-DF2": 0.6, "RPBE": null, "ωB97M-V": -5.1}, "spread_in_decades": 5.7}, {"celsius": 550, "log10_per_second": {"r²SCAN+rVV10": 1.8, "HSE06-D3(BJ)": 1.1, "rev-vdW-DF2": 2.6, "RPBE": null, "ωB97M-V": -2.1}, "spread_in_decades": 4.7}, {"celsius": 700, "log10_per_second": {"r²SCAN+rVV10": 3.3, "HSE06-D3(BJ)": 2.7, "rev-vdW-DF2": null, "RPBE": null, "ωB97M-V": 0.0}}]}]}, "notes": ["The first path began above the adsorbed complex, and had its top at +1.64 eV from the reactants apart in r²SCAN+rVV10. So the potential also drove the step's bonds from that complex, and DFT tried the lowest of those paths. This record gives the second path. The first's last energy is +0.40 eV."], "states": {"about": "All of these are r²SCAN+rVV10's, unless a key names another method. An atom's number is its place in the cell, and a bonded neighbour is any atom within about 1.3 times the sum of the covalent radii, which at a saddle can be a mere contact. Energies count from the surface before the step, with any arriving gas far away. An imaginary wavenumber is from DFT's curvature along a direction that the optimiser's model gave, so its size is a lower limit. Stiff vibrations are the harmonic ones above 1300 cm⁻¹, of the atoms around the reacting bonds alone. Bader's charges are left out where their basins were doubtful, and on a slab with covalent bonds between like atoms, where their signs can mislead. Löwdin's are on another scale, and are too positive by the electrons that their orbitals miss, as their mean shows. A slab's gap and edges are those of the whole thin slab at its k-points, surface states and underside included, so they aren't the material's own. Those points omit Γ, so they can overstate even the slab's gap, and serve only to compare states. Where a molecule has no bound empty level, its LUMO is a state of its box. The dipole is the whole cell's, and is positive where its positive end is on top.", "in_order": [{"state": "the surface before the step", "is": "a minimum", "lengths_Å": {"P4–H71": 1.41}, "stiff_vibrations_per_cm": [2400], "bonded_neighbours_Å": {"P4": "H71 1.41, P5 2.24, Ga14 2.42, Ga12 2.42", "H71": "P4 1.41"}, "loewdin_charges_e": {"P4": 0.18, "H71": 0.06, "mean of all atoms": 0.03}, "gap_eV": {"r²SCAN+rVV10": 1.9, "HSE06-D3(BJ)": 2.47}, "band_edges_from_the_vacuum_eV": {"r²SCAN+rVV10": {"highest_filled": -5.06, "lowest_empty": -3.16}, "HSE06-D3(BJ)": {"highest_filled": -5.36, "lowest_empty": -2.89}}, "dipole_e_Å": -0.25}, {"state": "the arriving gas", "is": "a molecule of PH₃", "lengths_Å": {"P73–H74": 1.42}, "stiff_vibrations_per_cm": [2395, 2403, 2405], "bonded_neighbours_Å": {"P73": "H74 1.42, H75 1.42, H76 1.42", "H74": "P73 1.42"}, "loewdin_charges_e": {"P73": 0.06, "H74": 0.04, "mean of all atoms": 0.05}, "homo_lumo_gap_eV": {"r²SCAN+rVV10": 6.77, "HSE06-D3(BJ)": 6.92}}, {"state": "the adsorbed complex", "is": "a minimum off the path, the lowest that was found with the gas whole, which may lie at another site", "energy_eV": -0.31, "lengths_Å": {"P73–H74": 1.42, "P73–P2": 3.48, "P73–Ga10": 3.7}, "stiff_vibrations_per_cm": [2387, 2401, 2403, 2411], "bonded_neighbours_Å": {"P2": "P7 2.24, Ga11 2.37, Ga10 2.37", "Ga10": "P24 2.34, P2 2.37, P18 2.41, P8 2.42", "P73": "H75 1.42, H74 1.42, H76 1.42", "H74": "P73 1.42"}, "loewdin_charges_e": {"P2": -0.15, "Ga10": 0.1, "P73": 0.09, "H74": 0.04, "mean of all atoms": 0.03}, "gap_eV": {"r²SCAN+rVV10": 1.9, "HSE06-D3(BJ)": 2.47}, "dipole_e_Å": -0.13}, {"state": "the path's start", "is": "a minimum", "energy_eV": -0.25, "lengths_Å": {"H74–H71": 2.75, "P73–H74": 1.42, "P4–H71": 1.41, "P73–P4": 4.28}}, {"state": "the saddle", "is": "a saddle", "energy_eV": 1.34, "lengths_Å": {"H74–H71": 0.88, "P73–H74": 1.86, "P4–H71": 1.93, "P73–P4": 3.95}, "angles_deg": {"P73–H74–H71": 129, "P4–H71–H74": 160}, "imaginary_wavenumber_per_cm": 404, "stiff_vibrations_per_cm": [2132, 2336, 2387], "bonded_neighbours_Å": {"P4": "P5 2.26, Ga14 2.39, Ga12 2.39", "H71": "H74 0.88", "P73": "H76 1.42, H75 1.42, P2 2.45", "H74": "H71 0.88"}, "loewdin_charges_e": {"P4": -0.03, "H71": 0.07, "P73": 0.19, "H74": -0.05, "mean of all atoms": 0.03}, "gap_eV": {"r²SCAN+rVV10": 1.66, "HSE06-D3(BJ)": 2.15}, "dipole_e_Å": -0.22, "other_bonds_since_the_reactants": "P2–P73 formed"}, {"state": "the path's end", "is": "a minimum", "energy_eV": 0.53, "lengths_Å": {"H74–H71": 0.74, "P73–H74": 3.83, "P4–H71": 3.29, "P73–P4": 5.2}, "stiff_vibrations_per_cm": [2358, 2369, 4375], "bonded_neighbours_Å": {"P4": "P5 2.28, Ga14 2.37, Ga12 2.37", "H71": "H74 0.74", "P73": "H76 1.42, H75 1.42, P2 2.20", "H74": "H71 0.74"}, "loewdin_charges_e": {"P4": -0.13, "H71": 0.04, "P73": 0.12, "H74": 0.03, "mean of all atoms": 0.03}, "gap_eV": {"r²SCAN+rVV10": 1.84, "HSE06-D3(BJ)": 2.35}, "dipole_e_Å": -0.22, "other_bonds_since_the_reactants": "P2–P73 formed"}, {"state": "the surface after the step", "is": "a minimum", "lengths_Å": {"P73–P4": 5.19}, "stiff_vibrations_per_cm": [2353, 2364], "bonded_neighbours_Å": {"P4": "P5 2.28, Ga14 2.37, Ga12 2.37", "P73": "H76 1.42, H75 1.42, P2 2.20"}, "loewdin_charges_e": {"P4": -0.13, "P73": 0.12, "mean of all atoms": 0.03}, "gap_eV": {"r²SCAN+rVV10": 1.84, "HSE06-D3(BJ)": 2.34}, "band_edges_from_the_vacuum_eV": {"r²SCAN+rVV10": {"highest_filled": -4.96, "lowest_empty": -3.12}, "HSE06-D3(BJ)": {"highest_filled": -5.23, "lowest_empty": -2.89}}, "dipole_e_Å": -0.21, "other_bonds_since_the_reactants": "P2–P73 formed"}, {"state": "the leaving gas", "is": "a molecule of H₂", "lengths_Å": {"H74–H71": 0.74}, "stiff_vibrations_per_cm": [4430], "bonded_neighbours_Å": {"H71": "H74 0.74", "H74": "H71 0.74"}, "loewdin_charges_e": {"H71": 0.04, "H74": 0.04, "mean of all atoms": 0.04}, "homo_lumo_gap_eV": {"r²SCAN+rVV10": 10.91, "HSE06-D3(BJ)": 11.49}}]}, "structures": {"about": "Positions in Å of the reacting groups and the atoms that hold them, with the vacuum along +z. The slab is periodic in its plane, so two bonded atoms may be printed a cell apart. The minima and saddles are r²SCAN+rVV10's.", "the path's start": "P2 10.08 0.88 15.15; P4 6.20 4.76 14.85; P5 4.63 6.33 15.15; Ga12 5.27 2.82 13.73; Ga14 8.12 5.69 13.73; H71 6.53 4.43 16.19; P73 9.59 3.91 17.32; H74 8.74 4.96 17.75; H75 9.16 4.01 15.97; H76 8.66 2.89 17.62", "the saddle": "P2 10.06 0.90 14.91; P4 6.26 4.69 15.06; P5 4.67 6.29 15.21; Ga12 5.32 2.90 13.79; Ga14 8.04 5.64 13.78; H71 7.08 3.94 16.63; P73 8.95 2.26 16.62; H74 7.65 3.49 17.14; H75 8.61 2.88 15.39; H76 7.84 1.37 16.59", "the path's end": "P2 10.12 0.83 14.84; P4 6.30 4.66 15.19; P5 4.68 6.28 15.22; Ga12 5.36 2.96 13.82; Ga14 7.99 5.61 13.82; H71 6.39 2.80 17.90; P73 9.86 1.32 16.97; H74 6.50 2.36 18.49; H75 8.96 2.38 16.67; H76 8.81 0.39 17.20"}, "run_times": ["relaxations with the learned potential PET-MAD and D3(BJ) (72 atoms): 20 s on 8 vCPUs (AMD EPYC).", "search for the step's paths with the learned potential PET-MAD and D3(BJ), 2 runs (76 atoms): 1,439 to 2,155 s each on 16 vCPUs (AMD EPYC).", "r²SCAN+rVV10 relaxation in our DFT code, with the learned potential PET-MAD choosing the steps, 12 runs (72 to 76 atoms): 37 to 174 s each on 16 vCPUs (AMD EPYC, AMD EPYC 9755, Intel Xeon).", "r²SCAN+rVV10 single point in our DFT code, with a search for lower electronic states, 18 runs (72 to 76 atoms): 54 to 269 s each on 16 vCPUs (AMD EPYC, AMD EPYC 9755, Intel Xeon).", "r²SCAN+rVV10 relaxation of a molecule in our DFT code, with the learned potential PET-MAD choosing the steps, 4 runs (2 to 4 atoms): 12 to 39 s each on 8 vCPUs (AMD EPYC, AMD EPYC 9755, Intel Xeon).", "r²SCAN+rVV10 single point of a molecule in our DFT code, with a search for lower electronic states, 3 runs (2 to 4 atoms): 16 to 51 s each on 8 vCPUs (AMD EPYC, AMD EPYC 9755, Intel Xeon).", "r²SCAN+rVV10 search for saddles and their ends in our DFT code, with the learned potential PET-MAD choosing the steps, 2 runs (76 atoms): 545 to 669 s each on 16 vCPUs (AMD EPYC, AMD EPYC 9755).", "search for the lowest product with the learned potential PET-MAD and D3(BJ), 2 runs (76 atoms): 102 to 188 s each on 16 vCPUs (AMD EPYC, Intel Xeon).", "rev-vdW-DF2 single point in our DFT code, with a search for lower electronic states, 2 runs (72 to 74 atoms): 46 to 70 s each on 16 vCPUs (AMD EPYC, Intel Xeon).", "RPBE single point in our DFT code, with a search for lower electronic states, 2 runs (72 to 74 atoms): 38 to 63 s each on 16 vCPUs (AMD EPYC, Intel Xeon).", "HSE06-D3(BJ) single point in our DFT code, with a search for lower electronic states (74 atoms): 18 s on one H100.", "ωB97M-V single point in our DFT code, with a search for lower electronic states (74 atoms): 47 s on one H100.", "rev-vdW-DF2 single point of a molecule in our DFT code, with a search for lower electronic states, 3 runs (2 to 4 atoms): 9 to 31 s each on 8 vCPUs (AMD EPYC, AMD EPYC 9755, Intel Xeon).", "RPBE single point of a molecule in our DFT code, with a search for lower electronic states, 3 runs (2 to 4 atoms): 6 to 18 s each on 8 vCPUs (AMD EPYC, AMD EPYC 9755, Intel Xeon).", "HSE06-D3(BJ) single point of a molecule in our DFT code, with a search for lower electronic states, 3 runs (2 to 4 atoms): 10 to 31 s each on 8 vCPUs (AMD EPYC, AMD EPYC 9755, Intel Xeon).", "ωB97M-V single point of a molecule in our DFT code, with a search for lower electronic states, 3 runs (2 to 4 atoms): 29 to 97 s each on 8 vCPUs (AMD EPYC, AMD EPYC 9755, Intel Xeon).", "HSE06-D3(BJ) single point in our DFT code, with a search for lower electronic states (72 atoms): 729 s on 16 vCPUs (AMD EPYC).", "ωB97M-V single point in our DFT code, with a search for lower electronic states (72 atoms): 1,182 s on 16 vCPUs (AMD EPYC).", "rev-vdW-DF2 single points on 4 structures in our DFT code, with a search for lower electronic states, 2 runs (76 atoms): 168 to 420 s each on 16 vCPUs (AMD EPYC, AMD EPYC 9755).", "RPBE single points on 4 structures in our DFT code, with a search for lower electronic states, 2 runs (76 atoms): 164 to 355 s each on 16 vCPUs (AMD EPYC, AMD EPYC 9755).", "HSE06-D3(BJ) single points on 4 structures in our DFT code, with a search for lower electronic states (76 atoms): 2,135 s on 16 vCPUs (Intel Xeon).", "ωB97M-V single points on 4 structures in our DFT code, with a search for lower electronic states (76 atoms): 7,285 s on 16 vCPUs (Intel Xeon).", "r²SCAN+rVV10 force constants by finite differences in our DFT code, 8 runs (72 to 76 atoms): 410 to 1,243 s each on 16 vCPUs (AMD EPYC 9755, Intel Xeon).", "r²SCAN+rVV10 force constants by finite differences in our DFT code, 3 runs (2 to 4 atoms): 32 to 77 s each on 8 vCPUs (AMD EPYC, AMD EPYC 9755, Intel Xeon).", "search for paths from the adsorbed complex with the learned potential PET-MAD and D3(BJ) (76 atoms): 401 s on 8 vCPUs (AMD EPYC 9755).", "r²SCAN+rVV10 search for a saddle in our DFT code, with the learned potential PET-MAD choosing the steps (76 atoms): 172 s on 16 vCPUs (AMD EPYC 9755).", "HSE06-D3(BJ) single points on 4 structures in our DFT code, with a search for lower electronic states (76 atoms): 86 s on one H100.", "ωB97M-V single points on 4 structures in our DFT code, with a search for lower electronic states (76 atoms): 180 s on one H100."]}